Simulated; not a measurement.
{"formula": "NaNiMnTe3", "space_group": "P2_1/m", "property": "orbital make-up of the electronic states", "method": {"name": "r²SCAN, with Löwdin's projections of the states", "program": "our DFT code", "known_error": "In our tests on 61 crystals, our DFT code and VASP agreed within 0.05 eV on a centre and 1 point on a share nine times in ten, but another choice of orbitals often changes a share by 10 to 60% of itself, and typically moves a centre by 0.1 eV, or by 0.3 for an early metal's d and 0.7 for a metal's p."}, "notes": ["Our DFT code projects the states on free atoms' orbitals, made orthogonal by Löwdin's method, and our own script averages over energy, so counts and shares are approximate.", "A shell's centre is the mean energy of the middle 80% of its filled states, over all its element's atoms, and its marks are the means around their 10% and 90% points. Its count includes its share of the bonds, so a formally empty shell has one too.", "Energies are from the Fermi level, and states are counted down to −12 eV, or −17 for Te 5s and Te 5p. A shell may have gaps between its marks, so its centre is a mean and needn't be a level. Weight in a distant band can pull a mark far out, and the centre too.", "Densities of states are of both spins, and are converged to about 5%, except beside narrow peaks and in dips. Those at the Fermi level are averaged over about 0.1 eV, so beside a steep edge they take in its tail.", "The rest of the states lies in shells that aren't named, such as most elements' outer s, or in no orbital, as between the atoms. Most metals' empty p shells aren't projected on, so their neighbours' counts and shares take in part of that weight.", "These states are calculated without spin–orbit coupling, which would split Te 5p.", "The remaining notes are on the crystal's structure and ground state.", "r²SCAN can give a metal moments that are too large, or that the real one lacks, and can choose the wrong order."], "caution": "The crystal's structure or ground state is in some doubt; see the notes after the results.", "values": {"filled_shells": {"Ni 3d": {"electrons_per_atom": 8.8, "centre_eV": -2.04, "lower_mark_eV": -3.7, "upper_mark_eV": -0.7}, "Mn 3d": {"electrons_per_atom": 5.5, "centre_eV": -3.41, "lower_mark_eV": -4.4, "upper_mark_eV": -1.7}, "Te 5s": {"electrons_per_atom": 1.9, "centre_eV": -11.27, "lower_mark_eV": -12.1, "upper_mark_eV": -8.6}, "Te 5p": {"electrons_per_atom": 4.7, "centre_eV": -2.83, "lower_mark_eV": -4.8, "upper_mark_eV": -0.7}}, "states_at_the_fermi_level_per_eV_per_atom": 0.42, "mean_states_per_eV_per_atom_in_ranges_from_the_fermi_level": {"−1.5 to 0 eV": 0.77, "−0.3 to 0 eV": 0.5, "0 to 0.3 eV": 0.45, "0 to 1.5 eV": 0.37}, "shares_at_the_fermi_level_percent": {"Te 5p": 58, "Ni 3d": 27, "Mn 3d": 9, "Te 5s": 1, "the rest": 5}, "states_at_the_fermi_level_per_eV_per_atom_of_its_element": {"Ni 3d": 0.68, "Mn 3d": 0.22, "Te 5s": 0.009, "Te 5p": 0.5}}, "structure": {"cell": {"a": 8.088, "b": 3.961, "c": 10.115, "beta": 105.73}, "sites": [["Na", "2e", 0.2679, 0.25, 0.2054], ["Ni", "2e", 0.4337, 0.25, 0.9195], ["Mn", "2e", 0.828, 0.25, 0.3469], ["Te", "2e", 0.4077, 0.25, 0.6622], ["Te", "2e", 0.7517, 0.25, 0.0554], ["Te", "2e", 0.9303, 0.25, 0.6393]], "relaxed_in": "r²SCAN", "starting_structure": "a calculated one from the Alexandria database"}, "ground_state": {"method": "r²SCAN", "program": "our DFT code", "energy_above_hull_meV_per_atom": 102, "magnetic_order": "ferrimagnetic", "kind_of_order_is_decided_in_this_method": false}, "notes_on_the_results": {"notes": ["Within 1.5 eV of the Fermi level the density of states, per eV and atom and averaged over about 0.1 eV, is highest (1.10) at −1.20 eV. Within 1.5 eV of the Fermi level it is lowest (0.13) at +1.25 eV.", "The remaining notes are on the crystal's structure and ground state.", "The magnetic order is undecided, since the lowest states are too close to rank with confidence."]}, "run_times": {"this_property": ["Our DFT code, r²SCAN single point with density of states (12 atoms, 180 k-points, 1,071-point k-mesh for the density of states, spin-polarised): 3.0 min on 16 vCPUs (Intel Xeon)."]}}